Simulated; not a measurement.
{"formula": "Ga2Te2IBr", "space_group": "Cm", "property": "spin–orbit splittings at the band edges", "method": {"name": "r²SCAN with spin–orbit coupling", "program": "dft", "known_error": "In our tests on 11 semiconductors with no atom heavier than tellurium, r²SCAN's split-off energies were typically 5% under the measured ones (in Carrier and Wei, arXiv:cond-mat/0403409), while its gaps are usually too narrow, and its spin splittings have had only one test against measurement (Sakano et al., arXiv:1205.3005)."}, "notes": ["The bands, and so the gap, were made self-consistent with spin–orbit coupling, with no atom moved.", "Coordinates of k are in the reciprocal axes of the conventional cell.", "The remaining notes are on the crystal's structure and ground state.", "The gap in r²SCAN+rVV10 is typically 20 to 30% too narrow, by our tests.", "With spin–orbit coupling a gap in r²SCAN+rVV10 is usually too narrow, so it needn't be nearer the real one than the gap without."], "caution": "The crystal's structure or ground state is in some doubt; see the notes after the results.", "structure": {"cell": {"a": 15.564, "b": 4.091, "c": 6.696, "beta": 95.21}, "sites": [["Ga", "2a", 0, 0, 0], ["Ga", "2a", 0.3353, 0, 0.0834], ["Te", "2a", 0.499, 0, 0.2522], ["Te", "2a", 0.8365, 0, 0.8306], ["I", "2a", 0.2252, 0, 0.3345], ["Br", "2a", 0.1019, 0, 0.7696]], "relaxed_in": "r²SCAN+rVV10", "starting_structure": "a calculated one from the Open Quantum Materials Database"}, "values": {"r²SCAN_gap_without_the_coupling_eV": 1.22, "r²SCAN_gap_with_the_coupling_eV": 0.94, "valence_top_at": "near k = (0, 0.01, 0)", "conduction_bottom_at": "near k = (0.38, 0, −0.44)", "valence_spin_splitting_meV": 18, "valence_spin_splitting_coefficient_α_eV_Å": 0.41, "conduction_spin_splitting_meV": 5}, "ground_state": {"method": "r²SCAN+rVV10", "program": "dft", "energy_above_hull_meV_per_atom": 46, "magnetic_order": "none"}, "notes_on_the_results": {"notes": ["Without the coupling, neither edge is a threefold level that lies clear of the other bands, so no split-off energy is given.", "Spins at the valence edge: the band's two branches lie 18 meV apart. The edge lies 0.021 Å⁻¹ from Γ, where time reversal makes them meet, and 2.8 meV higher than the band there. Near Γ they part by 2αk, with a linear coefficient α of 0.41 eV Å along [0 1 0] and next to nothing across it. The spins keep mostly to one axis, along [1 0 −2]. Their component along it makes up 100% of their squared length, with each direction of k weighted by its splitting squared. Rashba's pattern makes up 50% of the spins' squared length, with the same weights.", "Spins at the conduction edge: the band's two branches lie 4.6 meV apart. The edge lies 0.168 Å⁻¹ from the zone-boundary point k = (0, 0, 0.5), where time reversal makes them meet, and 22 meV lower than the band there. That is more than the splitting, so the edge has been moved by something else, and no linear coefficient describes it. Close to that point the band's branches part by 2αk, with α of 0.07 eV Å along [0 1 0], under 0.05 roughly along [2 0 3], and next to nothing at right angles to both, which doesn't count as the edge's.", "The remaining notes are on the crystal's structure and ground state.", "The crystal's relaxation moved far from the starting structure."]}, "run_times": {"this_property": ["r²SCAN single point, 2 runs (6 atoms): 10 s (48 k-points) and 27 s (200 k-points) on 4 vCPUs (Intel Xeon).", "r²SCAN single point with band energies, 3 runs (6 atoms, 48 k-points): from 15 s (bands at 33 k-points) to 19 s (bands at 98 k-points) on 4 vCPUs (Intel Xeon), summing to 51 s.", "r²SCAN+SOC single point with band energies (6 atoms, 48 k-points, with a search for the band edges over many further k-points): 25 s on 16 vCPUs (Intel Xeon).", "Together these used 13 vCPU-minutes."]}}